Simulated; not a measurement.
{"formula": "BaCuSi2P3", "space_group": "P2_1/m", "property": "point defect", "of": {"defect": "interstitial H"}, "method": {"name": "HSE06 supercell at one k-point, with the atoms held where r²SCAN left them after a search in PBEsol, and corrected for its size", "program": "VASP 6.6.1, with our DFT code for the band gap and the permittivities, and pydefect 0.10.1 for the correction", "known_error": "Hydrogen's levels were 0.09 eV from measured ones on average in eight semiconductors."}, "notes": ["Charges from +1 to −1 were calculated, in a supercell of 56 atoms whose images lie 9.5 Å apart. There, at one mean-value k-point, away from Γ, VASP relaxed 14 defect structures with PBEsol, and then, with r²SCAN, the best at each charge that the defect held. A relaxation stops, often at its first step in the second functional, once it is predicted to gain under 4 meV more in the first or 8 meV in the second, and that gain is counted. One that runs out of steps may have up to 50 meV left. The size correction (after Kumagai and Oba) uses a static permittivity of 13.0 to 17.2 by axis.", "Only its likeliest places were calculated, so a lower one may have been missed. Only the nearest neighbours are listed, so longer bonds may be left out."], "caution": "Some of these results are doubtful; see the notes after them.", "structure": {"cell": {"a": 4.56, "b": 10.198, "c": 6.97, "beta": 109.24}, "sites": [["Ba", "2e", 0.2207, 0.25, 0.0088], ["Cu", "2e", 0.4138, 0.25, 0.5973], ["Si", "4f", 0.231, 0.559, 0.5274], ["P", "2e", 0.9147, 0.25, 0.3685], ["P", "4f", 0.3785, 0.5539, 0.2467]], "relaxed_in": "r²SCAN", "starting_structure": "a calculated one from the Open Quantum Materials Database"}, "values": {"host_band_gap_eV": 1.14, "stable_charges": null, "transition_levels": [{"charges": "+1/-1", "above_valence_band_eV": null, "below_conduction_band_eV": null}]}, "ground_state": {"method": "r²SCAN", "program": "our DFT code", "energy_above_hull_meV_per_atom": 8, "magnetic_order": "none"}, "notes_on_the_results": {"notes": ["VASP then ran HSE06 on two of the defect's structures and on the perfect cell, with the atoms held. Those are the states that were stable in r²SCAN or might become so, and the hybrid hasn't tested any other charge. The valence-band top is the perfect cell's highest level, moved by r²SCAN's step from its k-point to the true top, and the gap of 1.1 eV is HSE06's by our DFT code.", "As the Fermi level rises through the gap, the defect's charge seems to go from +1 to −1. (+1/−1) isn't settled: at a charge of 0, the search for a trapped electron found only one that has at most a quarter of its orbital on any one atom, and whose depth this method can't give. Whatever that state's energy, the charges +1 and −1 cross 0.90 eV above the valence-band top and 0.23 eV below the conduction-band bottom, so the donor level is at least that deep. The charge of −1 may not be stable at all, since the state at a charge of 0 may lie lower.", "Counting from the valence-band top, the study from r²SCAN's energies, in the same gap, has (+1/−1) unsettled at 0.91 eV.", "At a charge of +1, it has 1 P at 1.44 Å. At a charge of −1, it has 1 Si at 1.57 Å.", "The remaining notes are on the crystal's structure and ground state.", "At its size, the gap in r²SCAN is typically 20 to 40% too narrow, by our tests, and can be under half the real one."]}, "run_times": {"this_property": ["Our DFT code, r²SCAN single point (14 atoms, 40 k-points): 11 s on 4 vCPUs (AMD EPYC).", "Our DFT code, HSE06 single point with band energies (14 atoms, 48 k-points, bands at 2 k-points): 2.7 min on 16 vCPUs (AMD EPYC).", "Our DFT code, r²SCAN single point with band energies (14 atoms, 81 k-points, bands at 4 k-points): 10 s on 4 vCPUs (AMD EPYC).", "Our DFT code, r²SCAN DFPT Γ-point phonons, permittivity and Born charges with their ground state (14 atoms, 90 k-points, further k-points of its own for the field's response): 2.5 min on 16 vCPUs (AMD EPYC).", "pydefect, finite-size charge corrections, 19 runs: 2 to 4 s each on 4 vCPUs, summing to 42 s.", "Its runs, timed or not, include those on the perfect crystal, and the semilocal search for the defect's structures."]}}